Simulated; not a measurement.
{"material": "amorphous SiO₂/largely crystalline HfO₂ with an oxide layer of 75% Ca and 25% V", "family": "dipole layers between amorphous silica and largely crystalline hafnia", "design": {"dopant": "Ca", "codopant": "V", "share": 25}, "added_cations_1e14_per_cm2": {"Ca": 5.44, "V": 1.81}, "method": "Learned potentials made this structure. NEP89 quenched the two films, and PET-MAD relaxed them, and then, with every mass set to 25 u, melted the middle of the stack at 5000 K, held it at 3200 K for 4.5 ps, cooled it to 1400 K in 9 ps and then to 100 K, and relaxed it. r²SCAN at 500 eV (PAW, Γ point, dipole correction) then relaxed it for up to 12 steps, towards 0.12 eV/Å. Atoms tagged 0 stayed where the potentials put them, and those tagged 2 moved as one body. The undoped stacks' and crystalline oxides' values were calculated beforehand in the DFT code, with the same PAW files. A threshold shift is the vacuum step of a blank, which is the same stack with a layer of HfO₂, less this stack's.", "check_against_measurements": "This method missed its check: for six elements, differences between mean shifts were 0.32 V off, where 0.25 was allowed and predicting no change gives 0.44. That supports a large change's direction, and not its size. The other quantities are unchecked. No measured shift was compared for Ca. No measured shift was compared for V.", "limits": "There is no silicon channel, gate metal or fixed charge, and the layer was put at the interface by hand. The potentials have no explicit long-range electrostatics. PET-MAD's energies favour large dipoles more than r²SCAN's do, so it probably exaggerates differences between layers. The slab's free faces can set its gap. The melt's height is fixed by an assumed volume for each oxide, which the added thickness mostly repeats.", "note": "This is one small glass. Its step scatters from glass to glass by 0.6 to 1.2 V, depending on the layer, so only the mean of many is a prediction. A state's shares are as the DFT code divides it among the atoms, and another division would give other shares.", "zero_of_the_shifts": "The blank only adds HfO₂ to HfO₂, which should shift nothing, yet its vacuum step lies 0.26 ± 0.05 V from that of the stack with no layer, for an unknown cause. So the zero of these shifts is unsure by about that much, and those from the blank were mostly more negative than the measured ones.", "threshold_shift_of_all_cells_V": {"mean": -0.585, "standard_error": 0.078, "cells": 127, "mean_from_the_stack_with_no_layer": -0.326}, "r2SCAN": {"vacuum_step_hafnia_less_silica_eV": -0.554, "slab_gap_eV": 2.461, "highest_filled_state_shares": {"O": 0.95, "Si": 0.0, "Hf": 0.05, "Ca": 0.0, "V": 0.0}, "lowest_empty_state_shares": {"O": 0.22, "Si": 0.0, "Hf": 0.03, "Ca": 0.01, "V": 0.74}, "threshold_shift_V": -1.069, "largest_force_left_eV_per_angstrom": 0.043, "dopants": {"Ca": {"effective_coordination_number": 4.62, "oxygen_bond_angstrom": 2.335, "share_of_its_oxygens_on_Si": 0.44, "share_of_its_oxygens_on_Hf": 0.48}, "V": {"effective_coordination_number": 4.01, "oxygen_bond_angstrom": 1.736, "share_of_its_oxygens_on_Si": 0.0, "share_of_its_oxygens_on_Hf": 0.67}}, "Si_O_Si_bridges": 45, "oxygens_on_one_Si": 6, "O_O_bonds": 0}, "structure_from_the_learned_potentials": {"cell_angstrom": [10.5, 10.5, 29.0], "elements": "O Si O Si O O O Si Si Si Si O O O O O O O Si O O O O O O O O Si Si O O O Si Si Si Si O O O O O Si O Si Si O O Si O O O Si Si Si O O Si O O O O O O O O O O Si Si O O Si O O O O Hf O Hf O Hf O O O O O O O Hf O O O O Hf O Hf Hf Hf Hf Hf O O O O O O O O Hf Hf O O O O O O O O Hf Hf O O Hf O Hf O O Hf O Hf O Hf O O Hf O Hf O Hf Hf O Hf O O O Ca O Ca V O O O V O Ca O O Ca Ca O O O Ca", "tags": "1110001101110111100011001101110100101100111100011110000000010000010000011221121111111212211212212211222212111121112221121222222221121121221211221111111111111111111", "positions_angstrom": [[7.552, 1.607, 12.234], [3.43, 2.331, 12.014], [6.51, 2.45, 9.923], [8.991, 2.382, 6.394], [5.299, 9.043, 7.293], [9.316, 6.219, 5.308], [3.468, 9.984, 14.122], [8.326, 0.321, 11.404], [4.609, 7.704, 7.876], [2.199, 4.965, 11.324], [6.379, 2.545, 11.533], [1.698, 10.4, 10.279], [9.418, 9.768, 7.655], [9.102, 6.365, 12.353], [7.006, 5.497, 9.702], [2.785, 6.469, 11.168], [4.442, 4.985, 9.644], [3.86, 3.095, 8.181], [1.38, 1.75, 6.753], [6.755, 5.609, 5.3], [3.2, 3.971, 12.151], [4.437, 7.817, 9.471], [10.026, 8.776, 5.307], [5.055, 3.831, 6.041], [6.162, 4.143, 11.758], [8.628, 0.926, 9.928], [8.08, 2.36, 7.748], [4.077, 7.408, 10.988], [9.677, 5.134, 11.49], [9.136, 3.688, 11.791], [10.437, 7.407, 7.506], [9.911, 0.143, 11.882], [5.292, 5.45, 5.974], [2.692, 6.386, 6.325], [2.646, 0.896, 9.444], [8.342, 5.941, 8.934], [5.399, 6.55, 11.463], [9.591, 5.528, 9.869], [0.071, 2.704, 6.666], [8.96, 0.892, 5.689], [1.968, 4.375, 9.819], [2.775, 8.848, 13.186], [0.776, 5.175, 12.028], [0.534, 9.68, 11.105], [9.948, 10.167, 6.157], [8.339, 5.241, 7.493], [8.464, 3.611, 5.475], [7.492, 1.547, 8.986], [1.264, 8.959, 12.387], [3.861, 8.66, 11.954], [7.413, 9.585, 11.64], [4.161, 2.634, 6.659], [5.199, 0.071, 7.808], [8.218, 5.172, 5.874], [0.951, 0.298, 6.155], [2.693, 2.35, 5.987], [10.4, 7.28, 5.875], [2.547, 5.174, 7.418], [3.906, 0.121, 8.786], [10.265, 8.737, 9.985], [8.208, 7.57, 8.774], [5.4, 6.366, 7.341], [3.919, 6.022, 5.291], [6.625, 0.3, 8.516], [1.715, 1.569, 8.316], [3.195, 2.001, 10.457], [4.995, 1.237, 6.682], [9.597, 8.398, 8.505], [3.162, 4.442, 8.746], [3.12, 7.67, 7.219], [1.366, 6.71, 5.473], [5.736, 5.196, 10.592], [4.411, 2.048, 15.025], [1.849, 9.712, 23.705], [1.85, 6.214, 23.709], [3.099, 2.956, 19.334], [4.204, 4.564, 19.633], [1.848, 2.712, 23.706], [6.58, 2.565, 18.32], [0.348, 2.881, 20.083], [4.007, 1.082, 19.65], [2.439, 7.639, 14.192], [2.206, 0.625, 19.047], [5.497, 6.267, 20.057], [8.507, 0.936, 14.859], [4.254, 4.464, 21.696], [1.065, 5.266, 15.217], [9.504, 4.47, 21.695], [3.0, 7.963, 23.281], [5.103, 9.723, 19.918], [0.209, 9.458, 19.948], [9.508, 7.962, 21.696], [6.973, 6.418, 16.37], [2.997, 0.963, 23.278], [6.775, 0.965, 21.892], [2.606, 1.305, 14.981], [0.414, 9.712, 22.176], [5.665, 6.214, 22.18], [3.86, 7.801, 19.537], [9.558, 7.849, 19.469], [9.501, 0.969, 21.693], [1.529, 4.464, 21.891], [9.54, 9.716, 23.644], [9.538, 2.717, 23.645], [0.212, 6.251, 20.057], [9.542, 6.214, 23.651], [7.573, 8.353, 18.853], [2.442, 1.507, 12.918], [0.977, 9.771, 17.977], [9.755, 4.496, 19.477], [6.779, 4.466, 21.89], [2.264, 2.907, 16.619], [8.326, 3.298, 18.674], [7.66, 0.756, 18.038], [4.25, 0.964, 21.695], [7.101, 6.214, 23.709], [4.291, 9.715, 23.653], [5.529, 4.509, 18.029], [6.659, 6.449, 18.359], [8.246, 0.965, 23.277], [2.61, 8.592, 18.279], [4.291, 6.212, 23.649], [8.25, 7.963, 23.28], [1.534, 7.964, 21.89], [2.997, 4.462, 23.28], [7.098, 2.716, 23.707], [6.781, 7.963, 21.891], [5.661, 2.715, 22.179], [7.1, 9.713, 23.706], [8.776, 1.788, 16.524], [5.088, 0.992, 17.992], [5.662, 9.713, 22.18], [8.374, 5.986, 19.147], [6.349, 9.422, 16.095], [0.412, 2.714, 22.176], [6.828, 2.664, 16.326], [8.248, 4.465, 23.279], [1.526, 0.963, 21.889], [1.35, 2.406, 18.419], [0.414, 6.215, 22.18], [5.489, 2.673, 20.071], [6.326, 9.761, 18.134], [4.256, 7.97, 21.698], [4.288, 2.714, 23.648], [5.132, 7.878, 17.938], [0.241, 6.974, 13.877], [8.371, 8.009, 14.522], [5.112, 3.94, 15.76], [0.718, 3.817, 15.883], [5.038, 1.941, 12.247], [10.484, 1.143, 17.515], [10.232, 8.264, 17.665], [6.943, 7.856, 15.359], [9.487, 3.52, 15.706], [6.187, 0.764, 14.453], [0.392, 4.154, 17.795], [0.986, 2.549, 14.636], [7.305, 7.586, 12.384], [3.466, 8.563, 16.047], [3.001, 6.031, 19.343], [2.006, 10.321, 16.256], [5.794, 7.54, 14.218], [9.719, 2.258, 13.331]]}, "structure_after_r2SCAN": {"cell_angstrom": [10.5, 10.5, 29.0], "elements": "O Si O Si O O O Si Si Si Si O O O O O O O Si O O O O O O O O Si Si O O O Si Si Si Si O O O O O Si O Si Si O O Si O O O Si Si Si O O Si O O O O O O O O O O Si Si O O Si O O O O Hf O Hf O Hf O O O O O O O Hf O O O O Hf O Hf Hf Hf Hf Hf O O O O O O O O Hf Hf O O O O O O O O Hf Hf O O Hf O Hf O O Hf O Hf O Hf O O Hf O Hf O Hf Hf O Hf O O O Ca O Ca V O O O V O Ca O O Ca Ca O O O Ca", "tags": "1110001101110111100011001101110100101100111100011110000000010000010000011221121111111212211212212211222212111121112221121222222221121121221211221111111111111111111", "positions_angstrom": [[7.483, 1.585, 12.162], [3.352, 2.323, 12.025], [6.441, 2.434, 9.896], [8.991, 2.382, 6.394], [5.299, 9.043, 7.293], [9.316, 6.219, 5.308], [3.373, 10.047, 14.14], [8.299, 0.323, 11.348], [4.609, 7.704, 7.876], [2.157, 4.963, 11.315], [6.292, 2.519, 11.507], [1.684, 10.405, 10.275], [9.418, 9.768, 7.655], [9.141, 6.524, 12.302], [7.005, 5.487, 9.702], [2.768, 6.46, 11.181], [4.435, 5.006, 9.621], [3.86, 3.095, 8.181], [1.38, 1.75, 6.753], [6.755, 5.609, 5.3], [3.138, 3.962, 12.153], [4.409, 7.82, 9.47], [10.026, 8.776, 5.307], [5.055, 3.831, 6.041], [6.071, 4.117, 11.733], [8.642, 0.996, 9.909], [8.08, 2.36, 7.748], [4.05, 7.413, 10.993], [9.633, 5.212, 11.506], [8.955, 3.846, 11.89], [10.437, 7.407, 7.506], [9.862, 0.135, 11.871], [5.292, 5.45, 5.974], [2.692, 6.386, 6.325], [2.643, 0.893, 9.447], [8.342, 5.941, 8.934], [5.386, 6.559, 11.447], [9.588, 5.527, 9.866], [0.071, 2.704, 6.666], [8.96, 0.892, 5.689], [1.959, 4.375, 9.806], [2.736, 8.881, 13.19], [0.731, 5.16, 12.006], [0.508, 9.699, 11.101], [9.948, 10.167, 6.157], [8.339, 5.241, 7.493], [8.464, 3.611, 5.475], [7.473, 1.561, 8.979], [1.233, 8.987, 12.389], [3.814, 8.673, 11.951], [7.401, 9.563, 11.452], [4.161, 2.634, 6.659], [5.199, 0.071, 7.808], [8.218, 5.172, 5.874], [0.951, 0.298, 6.155], [2.693, 2.35, 5.987], [10.4, 7.28, 5.875], [2.547, 5.174, 7.418], [3.906, 0.121, 8.786], [10.271, 8.74, 9.972], [8.208, 7.57, 8.774], [5.4, 6.366, 7.341], [3.919, 6.022, 5.291], [6.625, 0.3, 8.516], [1.715, 1.569, 8.316], [3.199, 2.002, 10.453], [4.995, 1.237, 6.682], [9.597, 8.398, 8.505], [3.162, 4.442, 8.746], [3.12, 7.67, 7.219], [1.366, 6.71, 5.473], [5.721, 5.204, 10.578], [4.052, 2.247, 15.01], [1.387, 9.663, 23.632], [1.388, 6.165, 23.636], [2.658, 2.907, 19.291], [3.778, 4.509, 19.553], [1.385, 2.662, 23.633], [6.134, 2.522, 18.211], [-0.122, 2.823, 20.017], [3.59, 1.036, 19.578], [2.393, 7.664, 14.19], [1.793, 0.572, 18.995], [5.075, 6.211, 19.978], [8.144, 0.906, 14.865], [3.792, 4.415, 21.623], [0.754, 5.322, 15.286], [9.041, 4.42, 21.622], [2.538, 7.914, 23.208], [4.694, 9.682, 19.865], [-0.216, 9.404, 19.859], [9.045, 7.913, 21.623], [6.396, 6.331, 16.242], [2.534, 0.913, 23.205], [6.313, 0.916, 21.819], [2.314, 1.388, 14.945], [-0.048, 9.663, 22.103], [5.202, 6.164, 22.107], [3.438, 7.747, 19.478], [9.15, 7.794, 19.381], [9.038, 0.919, 21.62], [1.067, 4.415, 21.818], [9.078, 9.667, 23.571], [9.076, 2.667, 23.572], [-0.23, 6.188, 19.98], [9.08, 6.165, 23.578], [7.169, 8.287, 18.768], [2.316, 1.494, 12.865], [0.578, 9.722, 17.899], [9.313, 4.446, 19.394], [6.317, 4.416, 21.817], [1.82, 2.833, 16.594], [7.913, 3.223, 18.515], [7.232, 0.712, 17.964], [3.788, 0.914, 21.622], [6.639, 6.164, 23.636], [3.829, 9.666, 23.58], [5.124, 4.467, 17.946], [6.221, 6.402, 18.278], [7.784, 0.915, 23.204], [2.221, 8.576, 18.22], [3.829, 6.162, 23.576], [7.788, 7.914, 23.207], [1.072, 7.914, 21.817], [2.534, 4.412, 23.207], [6.636, 2.667, 23.634], [6.319, 7.913, 21.818], [5.198, 2.666, 22.106], [6.638, 9.663, 23.633], [8.407, 1.77, 16.526], [4.661, 0.922, 17.899], [5.2, 9.664, 22.108], [7.95, 5.922, 19.003], [5.944, 9.35, 16.065], [-0.051, 2.665, 22.104], [6.457, 2.634, 16.221], [7.786, 4.415, 23.206], [1.063, 0.914, 21.816], [0.912, 2.345, 18.394], [-0.049, 6.166, 22.107], [5.068, 2.627, 19.98], [5.931, 9.709, 18.106], [3.794, 7.92, 21.626], [3.826, 2.664, 23.575], [4.714, 7.847, 17.892], [0.183, 7.042, 13.894], [8.111, 7.95, 14.618], [4.985, 4.154, 15.612], [0.401, 3.817, 15.825], [4.967, 1.933, 12.283], [10.072, 1.064, 17.485], [9.845, 8.205, 17.58], [6.6, 7.827, 15.296], [9.189, 3.435, 15.585], [5.782, 0.835, 14.576], [-0.028, 4.098, 17.736], [0.793, 2.708, 14.456], [7.278, 7.65, 12.38], [3.211, 8.671, 16.084], [2.595, 5.981, 19.229], [1.651, 10.349, 16.171], [5.604, 7.628, 14.013], [9.374, 2.352, 13.421]]}, "run_times": ["melt and quench of 2 cells with the learned potential PET-MAD, 64 runs (163 atoms): 2,409 to 5,309 s each on 4 vCPUs (AMD EPYC, Intel Xeon).", "r²SCAN relaxation, 127 runs (163 atoms): 123 to 1,104 s each on 16 vCPUs (AMD EPYC, Intel Xeon).", "HSE06 single point, 4 runs (163 atoms): 705 to 958 s each on 16 vCPUs (AMD EPYC, Intel Xeon)."]}